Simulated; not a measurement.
{"material": "amorphous Ga₄₆In₃₅Sn₁₉ oxide", "nominal_atomic_percent": {"Ga": 17.73, "In": 13.49, "O": 61.46, "Sn": 7.32}, "how_its_cells_were_made": "The learned potential PET-MAD-S 1.6 cooled 6 melts of about 98 atoms (starting temperature 2900 to 3900 K) at 65 to 86 K/ps, with its pressure corrected to DFT's, to 45% of their starting temperature, and then to 300 K in a few ps. VASP, in r²SCAN+rVV10 without spin, then relaxed each glass's atoms and volume at 0 K. Springs kept the hot anions from pairing. So fast a quench leaves more disorder than a real glass has, and the composition may really crystallise or unmix.", "cell": "Number 5 of 6. One cell's values scatter about the glass's.", "atoms_in_the_cell": {"Ga": 17, "In": 13, "O": 59, "Sn": 7}, "structure": {"method": "A learned potential's quench, last relaxed in r²SCAN+rVV10 by our DFT code.", "cubic_cell_side_angstrom": 10.583, "positions_angstrom": {"Ga": [[1.23, 7.44, 2.79], [10.32, 3.44, 6.98], [3.66, 9.63, 9.08], [2.07, 1.95, 4.36], [7.73, 2.4, 6.67], [8.06, 9.78, 6.59], [9.6, 5.48, 1.59], [1.55, 10.2, 1.84], [3.45, 6.6, 5.03], [3.09, 0.84, 6.84], [5.36, 4.89, 0.62], [10.55, 2.38, 1.67], [0.67, 4.61, 9.87], [5.59, 4.71, 6.42], [1.87, 7.51, 10.46], [0.88, 8.95, 4.91], [5.31, 8.96, 6.39]], "In": [[7.25, 3.4, 2.84], [4.77, 6.78, 8.56], [4.21, 1.53, 1.45], [8.96, 8.43, 2.99], [5.67, 1.28, 4.82], [5.13, 2.86, 9.05], [2.48, 4.39, 1.77], [0.6, 5.12, 4.5], [0.82, 6.98, 7.62], [7.26, 0.64, 1.19], [8.97, 8.4, 9.37], [8.2, 6.35, 6.09], [2.74, 4.16, 6.91]], "O": [[6.6, 4.18, 10.03], [1.58, 0.46, 5.62], [5.89, 1.7, 2.73], [8.29, 5.18, 2.79], [3.18, 0.33, 10.48], [9.14, 10.06, 8.09], [0.04, 7.26, 4.31], [0.9, 4.67, 8.08], [8.59, 3.56, 7.91], [7.65, 2.37, 4.62], [4.75, 7.16, 3.65], [6.63, 5.79, 7.59], [2.77, 2.63, 2.75], [7.84, 9.52, 0.17], [1.9, 10.5, 8.3], [0.59, 0.71, 0.73], [9.57, 1.8, 6.16], [0.34, 1.96, 8.22], [4.28, 4.76, 8.19], [3.15, 2.26, 8.2], [2.23, 8.41, 1.44], [8.2, 10.41, 2.97], [5.97, 2.96, 7.0], [0.41, 9.45, 3.11], [4.9, 6.59, 0.18], [5.76, 1.45, 10.51], [5.29, 9.56, 1.6], [0.25, 4.23, 2.33], [9.26, 6.62, 7.88], [5.33, 8.77, 9.29], [6.79, 5.08, 5.02], [0.31, 1.68, 3.42], [5.69, 4.76, 2.41], [10.25, 7.19, 1.69], [1.17, 3.07, 0.18], [3.74, 1.83, 5.38], [2.89, 7.85, 8.97], [0.34, 7.82, 9.52], [2.58, 8.3, 4.28], [4.4, 7.39, 6.51], [3.06, 0.11, 2.79], [4.01, 3.59, 0.45], [8.68, 2.25, 1.71], [5.22, 9.81, 4.73], [7.58, 6.97, 9.94], [1.83, 5.7, 0.21], [4.33, 10.21, 7.4], [9.48, 9.96, 5.34], [0.7, 8.8, 6.7], [9.64, 4.76, 5.77], [9.51, 4.9, 10.39], [6.99, 8.41, 6.92], [4.07, 4.82, 5.38], [1.9, 6.08, 6.08], [2.22, 5.87, 3.26], [7.22, 7.55, 2.0], [1.34, 3.31, 5.56], [7.01, 0.67, 6.41], [7.8, 7.57, 4.5]], "Sn": [[9.18, 1.04, 4.21], [1.7, 1.45, 9.63], [6.59, 6.32, 3.42], [6.25, 8.2, 0.4], [4.19, 9.05, 3.18], [8.0, 5.22, 9.0], [0.17, 0.19, 7.14]]}}, "density": {"method": "The volume that VASP's r²SCAN+rVV10 gave after the learned potential's quench.", "known_error": "It was 4% from the measured density (root mean square) in 45 oxide glasses and dense films.", "g_per_cm3": 6.24}, "thermal_conductivity": {"method": "Calculated by the harmonic theory of Allen and Feldman, in r²SCAN+rVV10 without spin, by our plane-wave PAW DFT code. That relaxed the cell's atoms again at its volume, to 0.003 eV/Å, and found its force constants by perturbation theory, at 500 eV and Γ. They were interpolated to 4×4×4 wavevectors, with the long-ranged forces of the Born charges. A mode's diffusivity sums its couplings to the others by the heat flux, and we gave that sum's delta function a Gaussian's standard deviation of 1.1 meV, which is four spacings of the lower half of the modes. The modes have Bose–Einstein statistics, and the structure is frozen at every temperature. Anharmonicity, the long free paths of sound waves, any electrons' heat and a film's interfaces are left out.", "known_error": "It usually reads low, and it failed its check on films. For about 55 bulk oxide glasses at room temperature, it gave a median 0.8 of the measured value, and 0.65 to 1.1 for eight in ten. About a quarter of those were measured as diffusivities, which we multiplied by our own heat capacities. For 19 oxide and nitride films the median was 0.8 too, but that range was 0.5 to 1.6, and it predicted the changes between one laboratory's films no better than assuming none. In–Zn and In–Ga–Zn oxides read 0.45 to 0.75, and no oxide of Hf or Zr could be checked. Other temperatures are nearly unchecked, and the cold values can be much lower still, as Si₃N₄'s was at 100 K.", "at_300_k_w_per_m_k": 0.791, "along_x_y_and_z_at_300_k_w_per_m_k": [0.779, 0.787, 0.806], "by_temperature_w_per_m_k": {"100 K": 0.429, "150 K": 0.574, "200 K": 0.673, "250 K": 0.742, "300 K": 0.791, "400 K": 0.85, "500 K": 0.882, "600 K": 0.901}}, "dielectric_response": {"method": "Perturbation theory in r²SCAN+rVV10 by our DFT code, on a shifted 2×2×2 mesh, with the ions' part from the harmonic modes at Γ. One soft mode can dominate that part in a cell.", "known_error": "These weren't themselves checked against measurements. In 356 oxide cells both constants were a median 2% above those of a method in VASP, whose static constant erred by about 25% against measured oxides. That one was 1.6 to 1.8 times too high for five of nine films with much La or Zr, and only 0.4 to 0.6 of the four highest measured constants, those of Nb₂O₅, SrTa₂O₆, LaLuO₃ and a bismuth borate.", "electronic_dielectric_constant": 4.05, "static_dielectric_constant": 13.1, "mean_born_charges_e": {"Ga": 3.01, "In": 3.32, "O": -2.07, "Sn": 4.03}}, "run_times": ["r²SCAN+rVV10 relaxation, perturbation theory with a field and Allen–Feldman sums in our DFT code (96 atoms): 544 s on 16 vCPUs (AMD EPYC)."]}